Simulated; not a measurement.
{"formula": "BaGe2O5", "space_group": "Cmce", "property": "point defect", "of": {"defect": "La on Ba's site"}, "method": {"name": "r²SCAN supercell at one k-point, searched from several starting structures in PBEsol, relaxed in VASP, given its energies by single points in our DFT code, corrected for its size, and set against HSE06's band edges", "program": "VASP 6.6.1 for the supercells' structures, with our DFT code for their energies, our DFT code for the band edges and the permittivity, and pydefect 0.10.1 for the correction", "known_error": "Twenty donors' levels were 0.15 eV from measured ones on average, but the seven deeper than 0.1 eV were 0.4 off and the worst 1.4; formation energies were 0.5 eV off for Schottky and Frenkel pairs, nearly all in halides, and a like calculation of neutral oxygen vacancies was 0.8 eV off. All those tests but the oxygen vacancies' had VASP's energies for the supercells, and not our DFT code's. The cells weren't relaxed again in our DFT code, which would usually change the energies only slightly."}, "notes": ["Charges from +1 to −1 were calculated, in a supercell of 96 atoms whose images lie 9.7 Å apart. There, at one mean-value k-point, away from Γ, VASP relaxed nine defect structures with PBEsol, and then, with r²SCAN, the best at each charge that the defect held. A relaxation stops, often at its first step in the second functional, once it is predicted to gain under 4 meV more in the first or 8 meV in the second, and that gain is counted. One that runs out of steps may have up to 50 meV left. The size correction (after Kumagai and Oba) uses a static permittivity of 11.1 to 14.9 by axis.", "The remaining notes are on the crystal's structure and ground state.", "The measured crystal that matches it was made under high pressure, and may be only metastable at normal pressure.", "The gap in r²SCAN is typically 20 to 30% too narrow, by our tests."], "caution": "Some of these results are doubtful; see the notes after them.", "structure": {"cell": {"a": 5.546, "b": 9.874, "c": 14.359}, "sites": [["Ba", "8f", 0, 0.1629, 0.0806], ["Ge", "8f", 0, -0.0041, 0.359], ["Ge", "8f", 0, 0.1721, 0.8176], ["O", "8e", 0.25, 0.2536, 0.25], ["O", "8f", 0, -0.0055, 0.2386], ["O", "8f", 0, 0.1676, 0.3989], ["O", "16g", 0.2437, 0.0903, 0.9063]], "relaxed_in": "r²SCAN", "starting_structure": "a measured one from the Crystallography Open Database"}, "values": {"host_band_gap_eV": 3.91, "stable_charges": [1, 0], "transition_levels": [{"charges": "+1/0", "above_valence_band_eV": 3.88, "below_conduction_band_eV": 0.02, "kind": "shallow donor"}], "formation_energy_with_fermi_level_at_valence_band_top_eV": {"+1": -2.24, "0": 1.64, "-1": 6.31}, "formation_energy_with_fermi_level_in_mid_gap_eV": -0.29, "growth_for_these_energies": {"favours_the_defect": "most", "chemical_potentials_from_elements_at_0_K_eV": {"La": -5.76, "Ba": -4.08}, "in_equilibrium_with": ["the phases into which the crystal would decompose, in its place", "elemental Ge", "solid BaGe₄O₉ from the Materials Project", "solid Ba₂La₂Ge₄O₁₃ (structure by analogy)"]}}, "ground_state": {"method": "r²SCAN", "program": "our DFT code", "energy_above_hull_meV_per_atom": 29, "magnetic_order": "none"}, "notes_on_the_results": {"notes": ["Aligned by the mean electrostatic potential, HSE06's valence-band top lies 0.86 eV below r²SCAN's, and its conduction-band bottom 0.31 eV above r²SCAN's, whose gap is 2.74 eV with the supercell's settings. Unless it is said below, a deep level stays put while those edges move, so its depth changes by that edge's shift.", "The formation energies and levels are from single points in our DFT code with r²SCAN, at the same k-point, on the structures that VASP relaxed: the perfect cell's and the defect's at charges of +1, 0 and −1. The elements' energies are our DFT code's too, as the chemical potentials are. The structures, the spins, the orbitals that decide which states count and the band masses are VASP's. So are r²SCAN's own gap and band edges above.", "The level (+1/0) is shallow: no deeper state of its electron was found by a search that began in PBEsol, and a hydrogen-like model with a calculated band mass of 0.32 free-electron masses binds it by roughly 0.024 eV. No negative state was found to be stable in the gap (though the crossing (+1/−1) lies only 0.37 eV inside the conduction band).", "At a charge of +1, it has 12 O at 2.54 to 3.30 Å and 3 Ge at 3.29 to 3.34 Å, where Ba had 12 O at 2.79 to 3.10 Å and 3 Ge at 3.34 to 3.40 Å, and lies 0.3 Å off the site.", "At a charge of −1 it or the atoms near it can rearrange, but the best such structure that was found misses being stable by 0.76 eV where it comes nearest: it has 9 O at 2.50 to 2.99 Å and 3 Ge at 3.26 to 3.34 Å, where Ba had 12 O at 2.79 to 3.10 Å and 3 Ge at 3.34 to 3.40 Å (of which 3 O are now 3.21 to 3.41 Å away), and lies 0.4 Å off the site.", "These energies put the crystal 29 meV per atom above its competing phases of other formulas, which is within the functional's error, so it is taken as level with them, which narrows the chemical potentials' range or fixes them.", "Where La has a partly filled d or f shell, its levels are less sure, since r²SCAN misplaces such a shell. At a charge of −1 the extra electrons spread widely from each of the search's usual starting structures that settled in PBEsol, whose conduction band lies too low. So four distorted starting structures were relaxed again at a k-point where that band lies 0.78 eV higher. The lowest structure that kept those electrons localised was relaxed in r²SCAN at the usual k-point, and kept them there too.", "O₂ is taken as no richer than at 1000 K and 1 bar, and all else is at 0 K. With the Fermi level less than 2.24 eV above the valence-band top its energy is below zero, so it would form until it had pushed the Fermi level back.", "Only the nearest neighbours are listed, so longer bonds may be left out. HSE06 often makes so wide a gap too narrow, by a few tenths of an eV or, in the widest, by over 2 eV, so levels may lie further from one edge or both than is given, and one just inside the true gap may be missed. The edges' error also passes into the formation energies of charged states, and of those with a shallow or localised carrier."]}, "run_times": {"this_property": ["Our DFT code, r²SCAN single point, 5 runs: from 18 s (32 atoms, 32 k-points) to 78 s (96 atoms, 1 k-point, spin-polarised) on 4 vCPUs, summing to 4.1 min.", "Our DFT code, HSE06 single point (32 atoms, 32 k-points): 2.7 min on 16 vCPUs (AMD EPYC).", "Our DFT code, r²SCAN single point with band energies (32 atoms, 54 k-points, bands at 4 k-points): 33 s on 4 vCPUs (AMD EPYC).", "Our DFT code, r²SCAN DFPT Γ-point phonons, permittivity and Born charges with their ground state (32 atoms, 50 k-points, further k-points of its own for the field's response): 3.4 min on 16 vCPUs (AMD EPYC).", "pydefect, finite-size charge corrections, 17 runs: 2 to 4 s each on 4 vCPUs (AMD EPYC), summing to 50 s.", "Its runs, timed or not, include those on the perfect crystal, and any on an element, but not those behind its hull of competing phases."]}}